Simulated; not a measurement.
{"formula": "Bi2Mo3O12", "space_group": "P2_1/c", "property": "point defect", "of": {"defect": "O vacancy", "site": ["O", "4e", 0.3035, 0.0289, 0.9111]}, "method": {"name": "DD-RSH-CAM supercell at one k-point, with the atoms held where r²SCAN left them after a search in PBEsol, and corrected for its size", "program": "VASP 6.6.1, with our DFT code for the band gap and the permittivities, and pydefect 0.10.1 for the correction", "known_error": "Seven anion vacancies' levels were 0.2 eV from measured ones on average."}, "notes": ["Only the nearest neighbours are listed, so longer bonds may be left out.", "The remaining notes are on the crystal's structure and ground state.", "With spin–orbit coupling a gap in r²SCAN is usually too narrow, so it needn't be nearer the real one than the gap without."], "caution": "Some of these results are doubtful; see the notes after them.", "structure": {"cell": {"a": 7.709, "b": 11.463, "c": 11.951, "beta": 114.61}, "sites": [["Bi", "4e", 0.09, 0.1294, 0.4181], ["Bi", "4e", 0.2634, 0.6329, 0.7562], ["Mo", "4e", 0.0435, 0.6139, 0.4191], ["Mo", "4e", 0.2601, 0.1321, 0.8006], ["Mo", "4e", 0.4241, 0.6501, 0.1073], ["O", "4e", 0.0444, 0.2087, 0.8007], ["O", "4e", 0.0606, 0.0542, 0.2394], ["O", "4e", 0.1276, 0.2108, 0.0783], ["O", "4e", 0.1345, 0.5493, 0.5777], ["O", "4e", 0.1564, 0.0584, 0.6603], ["O", "4e", 0.2219, 0.6962, 0.1489], ["O", "4e", 0.2319, 0.7043, 0.4328], ["O", "4e", 0.2962, 0.5606, 0.9791], ["O", "4e", 0.3035, 0.0289, 0.9111], ["O", "4e", 0.3754, 0.2069, 0.4284], ["O", "4e", 0.4568, 0.0503, 0.2799], ["O", "4e", 0.4881, 0.185, 0.7973]], "relaxed_in": "r²SCAN", "starting_structure": "a calculated one from the Materials Project"}, "values": {"host_band_gap_eV": 4.48, "stable_charges": [2, 1, 0], "further_charges_may_be_stable": true, "transition_levels": [{"charges": "+2/+1", "above_valence_band_eV": 2.57, "below_conduction_band_eV": 1.9}, {"charges": "+1/0", "above_valence_band_eV": null, "below_conduction_band_eV": null}]}, "ground_state": {"method": "r²SCAN", "program": "our DFT code", "energy_above_hull_meV_per_atom": 0, "magnetic_order": "none"}, "notes_on_the_results": {"notes": ["Charges from +2 to 0 were calculated, in a supercell of 136 atoms whose images lie 12.0 Å apart. There, at one mean-value k-point, away from Γ, VASP relaxed eight defect structures with PBEsol, and then, with r²SCAN, the best at each charge that the defect held. A relaxation stops, often at its first step in the second functional, once it is predicted to gain under 4 meV more in the first or 8 meV in the second, and that gain is counted. One that runs out of steps may have up to 50 meV left. The size correction (after Kumagai and Oba) uses a static permittivity of 18 to 37 by axis. Of three sites it is on the one that is lowest at a charge of +2, by 0.52 and 0.74 eV in PBEsol. Its other charges were started only there, and on another site its levels may differ. Of the twelve sites that O has, only three were calculated.", "VASP then ran DD-RSH-CAM on four of the defect's structures and on the perfect cell, with the atoms held. Those are the states that were stable in r²SCAN or might become so, and the hybrid hasn't tested any other charge. The valence-band top is the perfect cell's highest level, moved by r²SCAN's step from its k-point to the true top, and the gap of 4.5 eV is DD-RSH-CAM's by our DFT code. These values leave out spin–orbit coupling, which narrows the ground state's gap by 0.17 eV. DD-RSH-CAM's share of exact exchange falls from 100% at short range to 20% at long range, which is the inverse of the crystal's electronic permittivity, and is half way between at 0.4 Å. Where a band edge is made of d levels whose shell isn't full, DD-RSH-CAM's gap can be far too wide: by 1 to 3 eV in the monoxides from MnO to NiO (Liu et al., 2020, J. Phys.: Condens. Matter 32, 015502). In our tests it is 0.7 eV too wide in TiO₂, whose shell is empty, and in LiCoO₂, whose cobalt has no moment, it is 6.5 eV where HSE06 gives 4.2.", "As the Fermi level rises through the gap, the defect's charge goes from +2 to +1, then 0. (+2/+1) lies 2.57 eV above the valence-band top and 1.90 eV below the conduction-band bottom. (+1/0) isn't settled: at a charge of 0, a further electron may well be held like the one before it, but this method can't show by how much. It isn't known whether the defect can turn negative.", "Counting from the valence-band top, the study from r²SCAN's energies, in HSE06's gap of 3.7 eV, has (+2/+1) at 2.13 eV; (+1/0) not settled. That puts (+2/+1) 1.55 eV below HSE06's conduction-band bottom. That study's energy at a charge of +1 isn't plain r²SCAN's, whose self-interaction tends to spread a carrier. The trapped electron's energy is taken from its orbital, as calculated in the same structure without that carrier.", "At a charge of +2, one Mo atom nearby moves 1.0 Å away from the site, and then has 4 O at 1.71 to 1.86 Å, while one other Mo atom moves 0.5 Å. At a charge of +1, with one unpaired electron and 78% of the atoms' spin on one Mo, one Mo atom nearby moves 1.0 Å away from the site, and then has 4 O at 1.71 to 1.86 Å.", "At a charge of +2, DD-RSH-CAM leaves a force of 2.4 eV/Å, net of any in the perfect cell, on an atom, so that state might gain up to some tenths of an eV by relaxing. With self-interaction taken out, the study in r²SCAN traps an electron 1.55 eV from the conduction-band bottom, at a charge of +1. Methods can differ by half an eV or more on such a carrier, even on one structure.", "These further numbers aren't settled. By DD-RSH-CAM's own states, at +2, +1 and 0, (+1/0) lies 0.20 eV inside the conduction band.", "Another form of this crystal is 1 meV per atom lower, so this one may be unstable to a distortion that this supercell can't hold.", "The remaining notes are on the crystal's structure and ground state.", "The ground state's band edges weren't searched for again with spin–orbit coupling, so its gap with that may be too wide.", "Without spin–orbit coupling, a wide gap in r²SCAN of an oxide of Bi is typically within about 10% of the measured edge of absorption."]}, "run_times": {"this_property": ["Our DFT code, r²SCAN DFPT permittivity and Born charges with their ground state (68 atoms, 20 k-points, further k-points of its own for the field's response): 2.1 min on 16 vCPUs (AMD EPYC).", "Our DFT code, RPA@r²SCAN dielectric matrix at one q-point with its ground state (68 atoms, 1 k-point, 4,005 empty bands, 100 eV screening cutoff): 6.5 min on 16 vCPUs (AMD EPYC).", "Our DFT code, DD-RSH-CAM single point (68 atoms, 6 k-points): 4.7 min on 32 vCPUs (AMD EPYC).", "Our DFT code, DD-RSH-CAM's screened stand-in single point with band energies (68 atoms, 6 k-points, bands at 3 k-points): 7.3 min on 32 vCPUs (AMD EPYC).", "Our DFT code, r²SCAN single point (68 atoms, 12 k-points): 19 s on 16 vCPUs (AMD EPYC).", "Our DFT code, HSE06 single point with band energies (68 atoms, 6 k-points, bands at 3 k-points): 7.0 min on 32 vCPUs (AMD EPYC).", "Our DFT code, r²SCAN single point with band energies (68 atoms, 24 k-points, bands at 4 k-points): 31 s on 16 vCPUs (AMD EPYC).", "Our DFT code, r²SCAN DFPT Γ-point phonons, permittivity and Born charges with their ground state (68 atoms, 20 k-points, further k-points of its own for the field's response): 13 min on 16 vCPUs (AMD EPYC).", "pydefect, finite-size charge corrections, 15 runs: 1 to 4 s each on 4 vCPUs (AMD EPYC), summing to 41 s.", "Its runs, timed or not, include those on the perfect crystal, and the semilocal search for the defect's structures."]}}